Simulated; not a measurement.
{"formula": "Sc6BiSb2Te3", "space_group": "C2/m", "property": "orbital make-up of the electronic states", "method": {"name": "r²SCAN+rVV10, with Löwdin's projections of the states", "program": "our DFT code", "known_error": "In our tests on 61 crystals, our DFT code and VASP agreed within 0.05 eV on a centre and 1 point on a share nine times in ten, but another choice of orbitals often changes a share by 10 to 60% of itself, and typically moves a centre by 0.1 eV, or by 0.3 for an early metal's d and 0.7 for a metal's p."}, "notes": ["Our DFT code projects the states on free atoms' orbitals, made orthogonal by Löwdin's method, and our own script averages over energy, so counts and shares are approximate.", "A shell's centre is the mean energy of the middle 80% of its filled states, over all its element's atoms, and its marks are the means around their 10% and 90% points. Its count includes its share of the bonds, so a formally empty shell has one too.", "Energies are from the Fermi level, and states are counted down to −17 eV. A shell may have gaps between its marks, so its centre is a mean and needn't be a level. Weight in a distant band can pull a mark far out, and the centre too.", "Densities of states are of both spins, and are converged to about 5%, except beside narrow peaks and in dips. Those at the Fermi level are averaged over about 0.1 eV, so beside a steep edge they take in its tail.", "The rest of the states lies in shells that aren't named, such as most elements' outer s, or in no orbital, as between the atoms. Most metals' empty p shells aren't projected on, so their neighbours' counts and shares take in part of that weight.", "The d shell of Sc is wide enough to take in part of the neighbours' states, so its weight in the filled states and at the Fermi level can be too high.", "These states are calculated without spin–orbit coupling, which would split Bi 6p, Sb 5p and Te 5p."], "values": {"filled_shells": {"Sc 3d": {"electrons_per_atom": 1.9, "centre_eV": -2.79, "lower_mark_eV": -7.1, "upper_mark_eV": -0.3}, "Bi 6s": {"electrons_per_atom": 1.7, "centre_eV": -11.62, "lower_mark_eV": -11.9, "upper_mark_eV": -10.5}, "Bi 6p": {"electrons_per_atom": 4.0, "centre_eV": -3.0, "lower_mark_eV": -5.1, "upper_mark_eV": -1.8}, "Sb 5s": {"electrons_per_atom": 1.6, "centre_eV": -10.13, "lower_mark_eV": -10.6, "upper_mark_eV": -8.9}, "Sb 5p": {"electrons_per_atom": 4.0, "centre_eV": -3.22, "lower_mark_eV": -5.1, "upper_mark_eV": -2.1}, "Te 5s": {"electrons_per_atom": 1.7, "centre_eV": -12.75, "lower_mark_eV": -13.2, "upper_mark_eV": -11.8}, "Te 5p": {"electrons_per_atom": 4.7, "centre_eV": -4.41, "lower_mark_eV": -5.7, "upper_mark_eV": -2.9}}, "states_at_the_fermi_level_per_eV_per_atom": 0.52, "mean_states_per_eV_per_atom_in_ranges_from_the_fermi_level": {"−1.5 to 0 eV": 0.19, "−0.3 to 0 eV": 0.4, "0 to 0.3 eV": 0.6, "0 to 1.5 eV": 1.63}, "shares_at_the_fermi_level_percent": {"Sc 3d": 87, "Te 5p": 3, "Sb 5p": 2, "Bi 6p": 1, "the rest": 6}, "states_at_the_fermi_level_per_eV_per_atom_of_its_element": {"Sc 3d": 0.9, "Bi 6s": 0.005, "Bi 6p": 0.086, "Sb 5s": 0.004, "Sb 5p": 0.056, "Te 5s": 0.004, "Te 5p": 0.065}}, "structure": {"cell": {"a": 18.155, "b": 4.157, "c": 8.327, "beta": 103.29}, "sites": [["Sc", "4i", 0.1676, 0, 0.094], ["Sc", "4i", 0.1699, 0, 0.577], ["Sc", "4i", 0.496, 0, 0.7483], ["Bi", "2a", 0, 0, 0], ["Sb", "4i", 0.333, 0, 0.666], ["Te", "2c", 0, 0, 0.5], ["Te", "4i", 0.3348, 0, 0.1663]], "relaxed_in": "r²SCAN+rVV10", "starting_structure": "a calculated one from the Alexandria database"}, "ground_state": {"method": "r²SCAN+rVV10", "program": "our DFT code", "energy_above_hull_meV_per_atom": 36, "magnetic_order": "none"}, "notes_on_the_results": {"notes": ["Within 1.5 eV of the Fermi level the density of states, per eV and atom and averaged over about 0.1 eV, is highest (3.12) at +1.45 eV. Within 1.5 eV of the Fermi level it is lowest (0.075) at −1.20 eV."]}, "run_times": {"this_property": ["Our DFT code, r²SCAN+rVV10 single point with density of states (12 atoms, 405 k-points, 2,048-point k-mesh for the density of states): 1.8 min on 16 vCPUs (AMD EPYC)."]}}